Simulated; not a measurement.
{"reaction": "TiF4 + H2O → TiF3(OH) + HF", "what": "Exchange of F in titanium tetrafluoride with H2O, in the gas", "ligands": {"OH": "hydroxo"}, "about": "Each species is calculated as one uncharged molecule in vacuum, in its lowest form found, whatever its form in a real solid, liquid or vapour. Molecules are chosen to fill series, and some have never been made.", "series": ["Exchange of F in MF4 with H2O, in the gas", "Exchange of X in TiX4 with H2O, in the gas", "Exchange of F in TiF4 with a co-reactant, in the gas"], "method": {"program": "The DFT code, in Gaussian basis sets, with all electrons and scalar relativity (X2C).", "structures": "Shapes, conformers and spins were searched with the learned potential OrbMol-v2. The lowest few of each spin were then relaxed in PBE0-D3(BJ), which also gave the harmonic vibrations. That used x2c-TZVPPall on C and H, and the energies' basis on other atoms.", "energies": "Single points on those structures, each with a search for lower electronic states, in x2c-TZVPPall (quadruple zeta from K on) with added diffuse functions, and with no counterpoise correction. Open shells are unrestricted, and so is a singlet where that lowers it. Each species has the spin that is lowest in ωB97M-V, which is the main method. ωB97M(2) is a double hybrid.", "CCSD(T)": "On restricted Hartree–Fock orbitals, in x2c-TZVPPall, plus MP2's change on going to x2c-QZVPPall with added diffuse functions. Hf to Hg instead have cc-pwCVTZ-PP and cc-pwCVQZ-PP, with core potentials. The valence is correlated, with any shells just under it, and the rest is frozen. It isn't extrapolated to a complete basis.", "thermal_terms": "An ideal gas at 1 bar, of rigid rotors with PBE0-D3(BJ)'s unscaled harmonic vibrations. The entropy of modes under about 100 cm⁻¹ is damped by Grimme's formula. Only one conformer counts, so entropies and free energies of floppy molecules are rough. All the methods share these terms, and the spin–orbit shift.", "charges_and_bond_orders": "Intrinsic charges and spin populations come from the DFT code's own form of intrinsic atomic orbitals, and bond orders are Wiberg–Mayer indices in similar orbitals.", "spin_orbit_coupling": "Only degenerate radicals' first-order lowering is counted, from their PBE0 orbitals, or for a free atom from the DFT code's built-in PBE atom."}, "check_against_measurements": "This reaction counts as unchecked, as the check had too few cases like it. On 30 measured exchange enthalpies (nearly all the mean, per ligand, of replacing all of a centre's halides, methyls or hydrides with HF or water), ωB97M-V is off by a mean of 5 kJ/mol (11%), and passes the marks that were set beforehand.", "check_of_the_search": "Of 139 random reactions that were searched again, with 2.5 times the effort and other random starts, 0 of 263 species and 2 of 32 saddles came out over 4 kJ/mol lower. The largest fall in a barrier was 41 kJ/mol (13%). The reaction enthalpies moved by a mean of 0.1 kJ/mol (0.04%). That leaves out 1 whose repeat hadn't ended.", "products_less_reactants": {"enthalpy_at_298_K_kJ_per_mol": {"ωB97M-V": 39.2, "PBE0-D3(BJ)": 38.2, "r²SCAN-D4": 43.1, "ωB97M(2)": 39.9, "CCSD(T)": 33.9}, "agreement": "The 5 values agree on its sign. They span 9 kJ/mol, or 23% of ωB97M-V's.", "its_parts_kJ_per_mol": {"ωB97M-V electronic energy": 43.2, "spin–orbit shift": 0.0, "PBE0-D3(BJ) zero-point energy": -5.7, "heating to 298 K": 1.7}, "PBE0-D3(BJ)_entropy_at_298_K_J_per_mol_K": 24, "ωB97M-V_Gibbs_energy_at_1_bar_kJ_per_mol": {"298 K": 32, "500 K": 27, "700 K": 22}, "D3(BJ)_dispersion's_part_of_PBE0's_value_kJ_per_mol": -1.2}, "barrier": {"path": "One step, in the reactant's spin, in which one molecule of the co-reactant binds to the centre, and passes a hydrogen to the leaving ligand's donor atom. No other mechanism was searched, and one may be faster. Any complex of the two reactants isn't calculated here. Where a Lewis acid meets a base such as NH3 or H2O, the barrier from their complex can be higher by 100 kJ/mol or more.", "search": "It's the lowest found in 16 tries with the learned potential OrbMol-v2, refined in PBE0-D3(BJ). It was followed downhill to both sides in PBE0-D3(BJ) too.", "check_against_measurements": "This kind of step is unchecked, as the check had no such case. A check on 9 measured activation energies (of β-hydride elimination from alkyls of B, Al and Ga, and of the decay of SiH4, Si2H6 and GeH4) missed its marks, as only 5 gave a saddle in PBE0. With ωB97M-V added for such saddles, 9 of the same cases give one, and ωB97M-V is off by a mean of 10 kJ/mol (6.3%), and most on Si2H6, whose saddle lies under its products. Its changes between like molecules are 83% off, and too few are clear for a verdict.", "notes": ["In enthalpy the saddle lies below the separate products, so parting those takes more than this barrier."], "from_the_separate_reactants_to_the_saddle_without_tunnelling": {"enthalpy_at_298_K_kJ_per_mol": {"ωB97M-V": 33.7, "PBE0-D3(BJ)": 30.9, "r²SCAN-D4": 23.3, "ωB97M(2)": 35.5, "CCSD(T)": 29.7}, "agreement": "The 5 values agree on its sign. They span 12 kJ/mol, or 36% of ωB97M-V's.", "its_parts_kJ_per_mol": {"ωB97M-V electronic energy": 40.3, "spin–orbit shift": 0.0, "PBE0-D3(BJ) zero-point energy": -1.1, "heating to 298 K": -5.5}, "PBE0-D3(BJ)_entropy_at_298_K_J_per_mol_K": -131, "ωB97M-V_Gibbs_energy_at_1_bar_kJ_per_mol": {"298 K": 73, "500 K": 100, "700 K": 127}, "D3(BJ)_dispersion's_part_of_PBE0's_value_kJ_per_mol": -5.1}, "saddle_in_PBE0-D3(BJ)": {"imaginary_wavenumber_cm⁻¹": 616, "breaking": [{"bond": "O–H", "length_Å": 1.242, "order": 0.38}, {"bond": "Ti–F", "length_Å": 2.096, "order": 0.29}], "forming": [{"bond": "F–H", "length_Å": 1.105, "order": 0.4}, {"bond": "Ti–O", "length_Å": 1.946, "order": 0.6}], "moving_hydrogen's_intrinsic_charge_e": 0.44, "centre's_intrinsic_charge_e": 1.78, "atoms_Å": "Ti 0.000 0.000 0.000; F 1.005 -1.410 0.144; F 1.031 1.290 0.574; F -1.266 0.062 1.192; F -1.326 -0.955 -1.313; O -0.136 0.826 -1.757; H -0.985 -0.071 -1.883; H -0.190 1.757 -1.973"}}, "rates": {"method": "Transition-state theory for this one path, with no tunnelling or recrossing, for a free precursor molecule in 100 Pa of the co-reactant. It's capped where the step or its reverse would outrun the collisions of hard spheres 5 Å across. Where the two bind by over about 90 kJ/mol, most of the precursor can be held as their complex, and reacts more slowly than this. It's the forward rate alone, in the high-pressure limit, so a small molecule at a reactor's pressure can be far slower, and a surface far faster. The rates aren't checked against measurements, and an error of 10 kJ/mol changes one 8-fold at 300 °C. The methods share their entropies, whose error can be tenfold too, and isn't in the spread.", "200 °C": {"log10_of_the_rate_per_s": {"ωB97M-V": -0.7, "PBE0-D3(BJ)": -0.4, "r²SCAN-D4": 0.5, "ωB97M(2)": -0.9, "CCSD(T)": -0.2}, "spread_across_methods_in_powers_of_ten": 1.3, "in_ωB97M-V": {"set_by": "the saddle", "ΔH_kJ_per_mol": 34, "log10_of_the_prefactor_of_exp(−ΔH/RT)_per_s": 3.1}}, "300 °C": {"log10_of_the_rate_per_s": {"ωB97M-V": 0.0, "PBE0-D3(BJ)": 0.3, "r²SCAN-D4": 1.0, "ωB97M(2)": -0.1, "CCSD(T)": 0.4}, "spread_across_methods_in_powers_of_ten": 1.1, "in_ωB97M-V": {"set_by": "the saddle", "ΔH_kJ_per_mol": 34, "log10_of_the_prefactor_of_exp(−ΔH/RT)_per_s": 3.2}}, "400 °C": {"log10_of_the_rate_per_s": {"ωB97M-V": 0.5, "PBE0-D3(BJ)": 0.8, "r²SCAN-D4": 1.4, "ωB97M(2)": 0.4, "CCSD(T)": 0.9}, "spread_across_methods_in_powers_of_ten": 0.9, "in_ωB97M-V": {"set_by": "the saddle", "ΔH_kJ_per_mol": 35, "log10_of_the_prefactor_of_exp(−ΔH/RT)_per_s": 3.3}}}, "species": [{"species": "TiF4", "name": "titanium tetrafluoride", "formula": "F4Ti", "spin": "singlet", "starts_relaxed": {"by the learned potential": 16, "by DFT, until clearly higher": 3}, "in_PBE0-D3(BJ)": {"bonds_to_the_centre": [{"ligand": "F", "count": 4, "distances_Å": {"Ti–F": 1.741}, "bond_order": 0.9, "relaxed_force_constant_N_per_m": 475, "ligand's_intrinsic_charge_e": -0.45}], "angles_degrees": {"F–Ti–F": [109]}, "centre's_charge_e": {"intrinsic": 1.79, "Bader": 2.48}, "dipole_moment_D": 0.0, "highest_filled_level_eV": -12.5, "orbital_gap_eV": 9.49, "zero_point_energy_kJ_per_mol": 25.0, "entropy_at_298_K_J_per_mol_K": 307, "strongest_harmonic_infrared_bands_[cm⁻¹,km/mol]": [[219, 54], [805, 778]], "atoms_Å": "Ti 0.000 0.000 0.000; F 1.258 -0.965 -0.717; F 0.548 1.645 0.156; F -0.392 -0.633 1.573; F -1.415 -0.046 -1.013"}}, {"species": "H2O", "name": "water", "formula": "H2O", "smiles": "O", "spin": "singlet"}, {"species": "TiF3(OH)", "name": "trifluoro(hydroxo)titanium", "formula": "HF3OTi", "spin": "singlet", "starts_relaxed": {"by the learned potential": 24, "by DFT, until clearly higher": 3}, "in_PBE0-D3(BJ)": {"bonds_to_the_centre": [{"ligand": "F", "count": 3, "distances_Å": {"Ti–F": 1.75}, "bond_order": 0.87, "relaxed_force_constant_N_per_m": 442, "ligand's_intrinsic_charge_e": -0.47}, {"ligand": "OH", "count": 1, "distances_Å": {"Ti–O": 1.766}, "bond_order": 1.08, "relaxed_force_constant_N_per_m": 388, "ligand's_intrinsic_charge_e": -0.34}], "angles_degrees": {"F–Ti–F": [108, 110], "F–Ti–O": [109, 110]}, "centre's_charge_e": {"intrinsic": 1.74, "Bader": 2.45}, "dipole_moment_D": 2.38, "highest_filled_level_eV": -10.58, "orbital_gap_eV": 8.07, "zero_point_energy_kJ_per_mol": 51.2, "entropy_at_298_K_J_per_mol_K": 345, "strongest_harmonic_infrared_bands_[cm⁻¹,km/mol]": [[360, 137], [782, 239], [793, 261], [830, 254], [3944, 264]], "atoms_Å": "Ti 0.000 0.000 0.000; F -0.540 -1.532 -0.651; F -1.399 0.838 0.635; F 1.175 -0.262 1.269; O 0.748 0.964 -1.277; H 0.523 1.330 -2.132"}}, {"species": "HF", "name": "hydrogen fluoride", "formula": "HF", "smiles": "F", "spin": "singlet"}], "run_times": ["search over shapes, conformers and spins, with the learned potential OrbMol-v2, 4 runs (2 to 6 atoms): 10 to 28 s each on 4 vCPUs (AMD EPYC).", "PBE0-D3(BJ) relaxations and vibrations, in the DFT code, 4 runs (2 to 6 atoms): 4 to 213 s each on 4 vCPUs (AMD EPYC).", "single points in four functionals, with PBE0's charges and bond orders, in the DFT code, 5 runs (2 to 8 atoms): 9 to 90 s each on 4 vCPUs (AMD EPYC).", "CCSD(T) in a triple-zeta basis, and MP2 in a quadruple-zeta one, in the DFT code, 3 runs (5 to 8 atoms): 19 to 102 s each on 8 vCPUs (AMD EPYC).", "CCSD(T) in a triple-zeta basis, and MP2 in a quadruple-zeta one, in the DFT code, 2 runs (2 to 3 atoms): 3 s each on 4 vCPUs (AMD EPYC).", "search for the saddle point, with the learned potential OrbMol-v2 (8 atoms): 81 s on 4 vCPUs (AMD EPYC).", "PBE0-D3(BJ) saddle search and vibrations, in the DFT code (8 atoms): 446 s on 4 vCPUs (AMD EPYC)."]}